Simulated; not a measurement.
{"film": "organosilicate glass (SiCOH) with one methyl group to three Si", "guest": "Rh", "method": "Plane-wave PAW DFT in our DFT code, at Γ, in fixed periodic cells with one added atom of the guest. Many starts were proposed by a learned potential, and r²SCAN found every structure here, with a cutoff of 330 eV, coarse grids and a held total spin. Energies are single points at those structures, with a free spin and the program's search for lower electronic states, in r²SCAN, r²SCAN+rVV10 and PBEsol at 570 eV, and in HSE06 and DD-PBE0 at 510 eV. (The cutoffs are smooth, and the program's warnings quote their upper ends, 10% higher.) Another method may prefer another site, spin or path than r²SCAN's. DD-PBE0 is PBE0 with 1/ε∞ of exact exchange, here 0.48. A full shell with a wide gap was tested for a magnetic state only in r²SCAN. There is no spin–orbit coupling, and no thermal or zero-point term. A cell's highest filled and lowest empty Kohn–Sham levels are given where they lie at the guest, shifted for its images, which can put them outside the gap.", "cells": "The film is modelled by 5 periodic cells, with no surface, which were chosen from 12 for a low energy and a wide gap. Each was built from chosen groups, with no dangling bond, by Wooten, Winer and Weaire's bond switching on our own rough springs, at a chosen 1.72 g/cm³, so its chemistry is assumed, and a deposited film has more defects. The learned potential PET-MAD-S 1.6 then relaxed each, with or without a brief anneal, and kept whichever of 60 or more local disturbances lowered it, and r²SCAN+rVV10 relaxed it to zero stress. This record uses 3 of them.", "check_against_measurements": "We found no measured energy of solution or charge level to check these against. Ten ions' bonds in silica, two silicate glasses and As₂Se₃ were a mean of 3.7% from those in X-ray absorption, and mostly too long, which missed our mark of 3%. The measured ions have compensating charges nearby, which these lack, and six are in a glass of another composition.", "known_errors": "Cells scatter by a median 0.14 eV, and in 10 trials another seed's first search moved the stablest energy by a mean of 0.15 eV (each about 6% of a typical one), and at worst by 0.65 eV. In cells four times as large, 9 energies at charge +1 moved by a mean of 0.02 eV (about 1%), 16 at +2 by 0.10 eV (2%), and 10 at higher charges by 0.25 eV (5%), and at worst by 0.53 eV. About a tenth of charged sites have a potential that is centred away from the guest, and can be further off. VASP's r²SCAN, at the same structures, differed from 21 energies of solution by a mean of 0.04 eV (1.5%). A search twice as hard found a site over 0.1 eV lower for 16 of 81 charges, and ended that much higher for 3. Real films have rarer and deeper sites, and other defects, than a few small cells do, and their density may differ.", "film_alone": {"atoms_in_a_cell": {"Si": 30, "C": 10, "O": 55, "H": 30}, "density_g_per_cm3": 1.79, "r²SCAN_permittivity_at_Γ_as_a_median_of_three_cells": {"static": 3.27, "optical": 2.07}, "gap_at_Γ_eV": {"r²SCAN": 6.36, "r²SCAN+rVV10": 6.22, "PBEsol": 5.68, "HSE06": 7.25, "DD-PBE0": 10.12}}, "definitions": "An energy of solution is that of moving one atom from its own crystal (fcc Rh, relaxed in each semilocal method on a dense mesh), or from the vacuum, to the lowest site found in a cell. Any electrons go to or from the middle of that method's gap. A real contact sets another Fermi level, and each eV higher adds the charge × 1 eV, so a negative energy needn't mean that the metal dissolves. A charge is the whole cell's, and needn't be the guest's oxidation state. Its images are corrected by Kumagai and Oba's scheme. Charges from −1 to +2 were tried. A learned potential relaxed over 100 starts in a cell, in its voids and its bonds, and at each charge r²SCAN relaxed the lowest few and some others. The guest replaces no atom, so a slow reaction with the film could end lower. A charge has values only if r²SCAN leaves no loose electron, hole or spin in the film in at least half of the cells, though the film's own bonds may take up or give a pair of electrons. A level under 0 or over the gap lies in a band. Two of the film's atoms count as bonded up to 0.33 Å over their covalent radii's sum, unless both are Si, Ge, B or P and they share two or more N, O or C neighbours. A bond is listed as broken or made only if their distance also changes by over 0.5 Å, and a metal's contacts with metals, Si or Ge aren't listed.", "stablest_charge_at_mid-gap": {"r²SCAN": "0", "r²SCAN+rVV10": "0", "PBEsol": "0", "HSE06": "0", "DD-PBE0": "+1"}, "its_mean_energy_of_solution_eV": {"from_its_crystal": {"r²SCAN": 3.17, "r²SCAN+rVV10": 3.25, "PBEsol": 3.64}, "from_the_free_atom": {"r²SCAN": -2.24, "r²SCAN+rVV10": -2.54, "PBEsol": -3.03, "HSE06": -1.64, "DD-PBE0": -1.75}}, "references'_moments_μB": {"the_free_atom": 3.0}, "mean_charge_levels_over_the_valence_edge_eV": {"r²SCAN": {"+2/+1": 0.46, "+1/0": 2.55, "0/−1": 4.72}, "r²SCAN+rVV10": {"+2/+1": 0.5, "+1/0": 2.59, "0/−1": 4.71}, "PBEsol": {"+2/+1": 0.78, "+1/0": 1.69, "0/−1": 3.9}, "HSE06": {"+2/+1": 1.13, "+1/0": 3.38, "0/−1": 5.51}, "DD-PBE0": {"+2/+1": 2.58, "+1/0": 5.78, "0/−1": 7.66}}, "methods_agree_on": {"the_stablest_charge": false, "the_sign_from_its_crystal": true, "the_sign_from_the_free_atom": true}, "by_charge": {"−1": {"mean_from_its_crystal_eV": {"r²SCAN": 4.7, "r²SCAN+rVV10": 4.85, "PBEsol": 4.7}, "mean_from_the_free_atom_eV": {"r²SCAN+rVV10": -0.94, "PBEsol": -1.98, "HSE06": 0.25, "DD-PBE0": 1.56}, "r²SCAN_lowest_sites": {"cell 1": {"from_its_crystal_eV": 4.64, "charge_correction_in_that_eV": 0.52, "film's_bonds_changed": {"broken": {"Si–C": 1}}, "neighbours_Å": "H 1.75, C 2.03, Si 2.15", "guest's_Bader_charge_e": -0.7, "cell's_moment_μB": 0, "highest_filled_level": {"over_the_film's_valence_edge_eV": 5.37, "share_on_the_guest": 0.8}, "atoms_within_3.6_Å_of_the_guest_xyz": "H 1.25 1.10 -0.57; C -1.00 -1.75 0.25; Si -0.86 0.10 -1.97; C 1.15 2.14 -0.03; H -1.56 -1.63 1.19; H -0.23 -2.53 0.38; H -1.70 -2.13 -0.50; H 0.51 2.78 -0.64; O -0.53 1.84 2.39; Si 0.86 2.41 1.76; O -0.36 1.44 -2.90; O -2.55 0.28 -2.05; H 2.18 2.48 -0.21; H 3.27 -0.68 0.43; O -0.69 -1.13 -3.10"}}}, "0": {"mean_from_its_crystal_eV": {"r²SCAN": 3.17, "r²SCAN+rVV10": 3.25, "PBEsol": 3.64}, "mean_from_the_free_atom_eV": {"r²SCAN": -2.24, "r²SCAN+rVV10": -2.54, "PBEsol": -3.03, "HSE06": -1.64, "DD-PBE0": -1.04}, "r²SCAN_lowest_sites": {"cell 1": {"from_its_crystal_eV": 3.18, "film's_bonds_changed": {"broken": {"Si–C": 1}}, "neighbours_Å": "H 1.96, C 2.03, Si 2.22, O 2.49, O 2.61", "guest's_Bader_charge_e": -0.25, "cell's_moment_μB": 1.0, "guest's_Hirshfeld_moment_μB": 0.87, "highest_filled_level": {"over_the_film's_valence_edge_eV": 2.36, "share_on_the_guest": 0.8}, "lowest_empty_level": {"over_the_film's_valence_edge_eV": 4.32, "share_on_the_guest": 0.77}, "atoms_within_3.6_Å_of_the_guest_xyz": "H -1.84 0.65 -0.17; C 1.87 -0.77 -0.20; Si -0.14 -1.06 1.95; O 1.12 2.19 0.41; H 2.12 -0.67 -1.26; H 2.53 -0.15 0.41; O 0.23 1.69 -1.97; C -2.16 1.41 0.59; H 2.02 -1.82 0.08; Si 1.35 2.53 -1.16; Si -1.56 1.27 2.36; O -1.38 -0.29 2.79; H -2.00 2.40 0.17; O 1.20 -0.83 2.86; O -0.15 2.06 2.65; O -0.39 -2.70 1.99; H -3.24 1.23 0.63; Si 0.91 2.94 1.84; H -2.37 0.20 -2.70"}, "cell 2": {"film's_bonds_changed": {"broken": {"Si–C": 1}}, "neighbours_Å": "C 2.01, Si 2.22, O 2.42, O 2.66", "guest's_Bader_charge_e": -0.27, "cell's_moment_μB": 1.0, "guest's_Hirshfeld_moment_μB": 0.87, "highest_filled_level": {"over_the_film's_valence_edge_eV": 2.65, "share_on_the_guest": 0.87}, "lowest_empty_level": {"over_the_film's_valence_edge_eV": 4.61, "share_on_the_guest": 0.76}, "atoms_within_3.6_Å_of_the_guest_xyz": "C 1.47 -1.00 -0.93; Si -1.26 -0.29 -1.80; O 0.99 2.20 -0.13; H 2.26 -1.00 -0.17; H 1.84 -0.47 -1.82; O -0.21 1.72 2.02; H 1.24 -2.03 -1.22; H 1.06 -2.58 1.02; O -2.10 1.08 -2.18; Si 0.73 2.85 1.33; O -0.45 -0.72 -3.18; O -2.47 -1.40 -1.71; H -0.33 -2.78 2.10; Si 1.44 2.80 -1.59"}, "cell 3": {"film's_bonds_changed": {"broken": {"Si–C": 1}}, "neighbours_Å": "C 2.02, Si 2.22, O 2.33", "guest's_Bader_charge_e": -0.24, "cell's_moment_μB": 1.0, "guest's_Hirshfeld_moment_μB": 0.9, "highest_filled_level": {"over_the_film's_valence_edge_eV": 2.61, "share_on_the_guest": 0.85}, "lowest_empty_level": {"over_the_film's_valence_edge_eV": 4.16, "share_on_the_guest": 0.81}, "atoms_within_3.6_Å_of_the_guest_xyz": "C -1.76 0.92 -0.34; Si -0.91 -0.66 1.92; O 2.08 -1.05 -0.08; H -1.74 1.13 -1.42; H -1.81 1.88 0.20; H -2.68 0.36 -0.13; O 0.51 -2.76 -1.24; Si 1.65 -2.62 -0.10; O -2.10 -1.79 1.69; O -1.51 0.57 2.81; H 1.26 2.15 2.15; O 0.11 -1.44 2.99; O 3.10 1.36 -0.25; Si 3.42 -0.14 0.28; H -0.39 2.76 2.04; H 0.83 3.31 0.89; O 1.09 -3.17 1.29"}}}, "+1": {"mean_from_its_crystal_eV": {"r²SCAN": 3.8, "r²SCAN+rVV10": 3.77, "PBEsol": 4.8}, "mean_from_the_free_atom_eV": {"r²SCAN": -1.61, "r²SCAN+rVV10": -2.01, "PBEsol": -1.88, "HSE06": -1.39, "DD-PBE0": -1.75}, "r²SCAN_lowest_sites": {"cell 1": {"from_its_crystal_eV": 3.8, "charge_correction_in_that_eV": 0.45, "film's_bonds_changed": "none", "neighbours_Å": "H 2.01, O 2.41, O 2.42, O 2.48, O 2.51", "guest's_Bader_charge_e": 0.71, "cell's_moment_μB": 2.0, "guest's_Hirshfeld_moment_μB": 1.76, "highest_filled_level": {"over_the_film's_valence_edge_eV": 1.0, "share_on_the_guest": 0.87}, "lowest_empty_level": {"over_the_film's_valence_edge_eV": 3.29, "share_on_the_guest": 0.84}, "atoms_within_3.6_Å_of_the_guest_xyz": "H -0.13 -1.75 0.98; O 1.99 0.78 1.12; O -0.60 2.01 -1.20; O -2.13 -1.23 -0.30; O -1.14 1.85 1.26; C 0.84 -1.95 1.47; O 1.41 -1.44 -1.80; Si 2.31 -0.83 1.31; Si -1.43 2.80 -0.04; O 0.37 0.62 -3.13; Si 0.44 -0.99 -3.06; O -1.04 -1.59 -2.69; H 1.15 -2.92 1.08; Si -2.41 -1.22 -1.92; H 0.61 -2.07 2.53; O -0.37 0.48 3.33; O -2.23 -1.10 2.33; Si -0.56 1.99 2.79; O 3.21 -1.37 0.06; Si -3.14 -1.19 1.01; Si -0.29 2.07 -2.83"}, "cell 2": {"charge_correction_in_that_eV": 0.44, "film's_bonds_changed": "none", "neighbours_Å": "O 2.34, O 2.36, O 2.40, O 2.44, O 2.48", "guest's_Bader_charge_e": 0.72, "cell's_moment_μB": 2.0, "guest's_Hirshfeld_moment_μB": 1.77, "highest_filled_level": {"over_the_film's_valence_edge_eV": 1.4, "share_on_the_guest": 0.87}, "lowest_empty_level": {"over_the_film's_valence_edge_eV": 3.61, "share_on_the_guest": 0.86}, "atoms_within_3.6_Å_of_the_guest_xyz": "O -1.73 -1.37 0.79; O 1.83 0.40 -1.43; O 0.53 0.89 2.16; O 1.28 -1.95 -0.73; O -1.39 -1.03 -1.78; O -1.18 2.37 0.92; Si -2.55 -1.29 -0.64; Si 2.58 -1.06 -1.21; Si 0.04 2.45 1.96; Si -1.04 -2.35 1.94; Si 1.32 1.29 -2.72; O -0.02 0.62 -3.31; O -0.37 -1.40 3.09; O 0.16 -3.21 1.26; Si 0.41 -0.07 3.50; Si -0.91 -0.73 -3.33; Si 0.94 -3.43 -0.14; O -3.52 0.00 -0.62"}, "cell 3": {"charge_correction_in_that_eV": 0.45, "film's_bonds_changed": "none", "neighbours_Å": "O 2.29, O 2.32, O 2.51, O 2.52", "guest's_Bader_charge_e": 0.74, "cell's_moment_μB": 2.0, "guest's_Hirshfeld_moment_μB": 1.8, "highest_filled_level": {"over_the_film's_valence_edge_eV": 1.02, "share_on_the_guest": 0.89}, "lowest_empty_level": {"over_the_film's_valence_edge_eV": 3.14, "share_on_the_guest": 0.86}, "atoms_within_3.6_Å_of_the_guest_xyz": "O 0.91 -0.81 1.94; O -0.59 0.42 -2.21; O 1.92 0.14 -1.61; O 0.44 2.48 -0.03; H -1.76 -0.37 1.80; O -0.72 -2.49 0.87; Si 0.87 0.10 -2.88; H -0.98 1.00 2.66; Si 0.44 -2.38 2.02; O 1.88 1.61 2.02; C -1.89 0.40 2.58; Si 1.91 2.57 0.73; Si 2.21 0.08 2.49; Si -1.89 1.40 -2.51; O -1.71 2.67 -1.51"}}}, "+2": {"mean_from_its_crystal_eV": {"r²SCAN": 6.52, "r²SCAN+rVV10": 6.38, "PBEsol": 6.86}, "mean_from_the_free_atom_eV": {"r²SCAN": 1.11, "r²SCAN+rVV10": 0.6, "PBEsol": 0.19, "HSE06": 1.11, "DD-PBE0": 0.73}, "r²SCAN_lowest_sites": {"cell 1": {"from_its_crystal_eV": 6.57, "charge_correction_in_that_eV": 1.78, "film's_bonds_changed": "none", "neighbours_Å": "H 1.86, O 2.15, O 2.16, O 2.17, O 2.42", "guest's_Bader_charge_e": 1.08, "cell's_moment_μB": 1.0, "guest's_Hirshfeld_moment_μB": 0.87, "highest_filled_level": {"over_the_film's_valence_edge_eV": -1.72, "share_on_the_guest": 0.58}, "lowest_empty_level": {"over_the_film's_valence_edge_eV": 0.16, "share_on_the_guest": 0.62}, "atoms_within_3.6_Å_of_the_guest_xyz": "H -0.24 -1.47 1.11; O -1.81 -1.06 -0.46; O 1.86 0.74 0.81; O -0.54 1.75 -1.15; C 0.82 -1.85 1.15; O -1.15 1.73 1.25; Si 2.37 -0.84 1.11; H 0.86 -2.71 0.50; O 1.55 -1.54 -1.96; Si -1.43 2.66 -0.07; H 0.74 -2.16 2.20; O -2.01 -1.15 2.18; O 0.54 0.59 -3.16; Si -2.23 -1.20 -2.09; Si -2.87 -1.37 0.84; O -0.22 0.43 3.28; Si -0.49 1.94 2.75; O -0.88 -1.60 -2.88; Si 0.62 -1.03 -3.22; Si -0.15 1.99 -2.80; Si 2.22 2.29 1.54; O 3.30 -1.41 -0.06"}, "cell 2": {"charge_correction_in_that_eV": 1.81, "film's_bonds_changed": "none", "neighbours_Å": "O 2.08, O 2.13, O 2.17, O 2.22, O 2.32", "guest's_Bader_charge_e": 1.12, "cell's_moment_μB": 1.0, "guest's_Hirshfeld_moment_μB": 0.86, "highest_filled_level": {"over_the_film's_valence_edge_eV": -1.4, "share_on_the_guest": 0.75}, "lowest_empty_level": {"over_the_film's_valence_edge_eV": 0.33, "share_on_the_guest": 0.65}, "atoms_within_3.6_Å_of_the_guest_xyz": "O -1.60 -1.02 0.85; O -1.19 -0.76 -1.59; O 1.69 0.50 -1.27; O 0.59 0.86 1.96; O 1.30 -1.83 -0.58; Si -2.51 -1.07 -0.59; O -1.04 2.48 0.85; Si 2.58 -0.94 -1.11; Si 0.20 2.50 1.87; Si -1.04 -2.22 1.96; Si 1.33 1.45 -2.63; O -0.18 -1.39 3.05; O 0.00 0.81 -3.27; Si -0.80 -0.58 -3.22; O -0.04 -3.20 1.17; Si 0.57 -0.02 3.40; Si 0.90 -3.37 -0.14; O -3.51 0.17 -0.67"}, "cell 3": {"charge_correction_in_that_eV": 1.85, "film's_bonds_changed": "none", "neighbours_Å": "O 2.07, O 2.10, O 2.12, O 2.15, O 2.57", "guest's_Bader_charge_e": 1.11, "cell's_moment_μB": 1.0, "guest's_Hirshfeld_moment_μB": 0.89, "highest_filled_level": {"over_the_film's_valence_edge_eV": -1.64, "share_on_the_guest": 0.68}, "lowest_empty_level": {"over_the_film's_valence_edge_eV": -0.05, "share_on_the_guest": 0.82}, "atoms_within_3.6_Å_of_the_guest_xyz": "O 1.19 0.87 1.44; O -1.04 -1.17 -1.40; O 1.80 -1.01 -0.49; O -1.67 0.98 0.93; O 0.80 -1.68 1.77; Si 0.87 -0.29 2.63; Si 1.53 -2.35 0.47; O -2.60 0.85 -1.56; O -0.61 -0.02 3.16; O 0.46 -3.17 -0.37; Si -0.58 -2.80 -1.56; Si -3.03 1.33 -0.08; Si 3.07 -0.15 -1.21; Si -2.17 -0.42 -2.47; Si 2.61 1.75 1.08; Si -1.85 0.90 2.65; O 3.28 1.12 -0.22; H -0.09 2.49 -2.46; O 2.41 0.38 -2.56; H -2.59 -2.26 1.06"}}}}, "run_times": ["the guest's starting places, by geometry alone, 3 runs: 10 s each on 4 vCPUs (AMD EPYC).", "relaxations with a learned potential, and not DFT, 24 runs (126 atoms): 6 to 57 s each on one shared H100.", "relaxations at each charge, in r²SCAN at the searches' cutoff, in our DFT code, 3 runs (126 atoms): 2,822 to 4,535 s each on 16 vCPUs (AMD EPYC 9755, Intel Xeon 6975P-C).", "single points in r²SCAN, then r²SCAN+rVV10, then PBEsol, with the search for lower states, in our DFT code, 15 runs (125 to 126 atoms): 50 to 659 s each on 8 vCPUs (AMD EPYC, AMD EPYC 9755, Intel Xeon).", "single points in HSE06, then DD-PBE0, with the search for lower states, in our DFT code, 3 runs (125 atoms): 14 to 23 s each on one H200.", "single points in HSE06, then DD-PBE0, with the search for lower states, in our DFT code, 12 runs (126 atoms): 29 to 40 s each on one H100.", "relaxations of the film with the guest taken out, in r²SCAN at the searches' cutoff, in our DFT code, 3 runs (125 atoms): 338 to 938 s each on 4 vCPUs (AMD EPYC 9755, Intel Xeon).", "the free atom in r²SCAN, in our DFT code (1 atoms): 34 s on 8 vCPUs (AMD EPYC).", "the free atom in r²SCAN+rVV10, in our DFT code (1 atoms): 91 s on 8 vCPUs (Intel Xeon).", "the free atom in PBEsol, in our DFT code (1 atoms): 21 s on 8 vCPUs (AMD EPYC).", "the free atom in HSE06, in our DFT code (1 atoms): 59 s on 8 vCPUs (Intel Xeon).", "the free atom in DD-PBE0, in our DFT code (1 atoms): 242 s on 8 vCPUs (Intel Xeon).", "the guest's own crystal, relaxed in r²SCAN, in our DFT code (1 atoms): 12 s on 8 vCPUs (AMD EPYC).", "the guest's own crystal, relaxed in r²SCAN+rVV10, in our DFT code (1 atoms): 25 s on 8 vCPUs (Intel Xeon).", "the guest's own crystal, relaxed in PBEsol, in our DFT code (1 atoms): 13 s on 8 vCPUs (AMD EPYC)."]}